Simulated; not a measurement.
{"formula": "LaAg2", "space_group": "Imma", "property": "surface energy and work function", "of": {"face": "(0 0 1)", "termination": "La, with 2 Ag at 1.09 Å beneath it as cut"}, "method": {"name": "r²SCAN on a slab", "program": "dft", "known_error": "In our r²SCAN tests, work functions were 0.2 eV too low on average and up to 0.7 (37 faces of 16 crystals), and five elements' mean surface energies within 21% of measurement; compounds' are untested."}, "notes": ["The surface stress is rough: in our test on one face of a metal, it went from 0.8 to 1.9 N/m with the mesh and the thickness.", "The cut breaks 33.8 La–Ag (3.29 to 3.41 Å), 5.6 Ag–Ag (2.80 Å) and 5.6 La–La (3.74 Å) bonds per nm², for the two new faces together.", "The slab is bare and stoichiometric. A learned potential (PET-OMat) chose its cut and starting positions, from which r²SCAN relaxed it. A reconstruction may have been missed, and no other thickness was tried."], "caution": "The crystal's structure or ground state is in some doubt; see the notes after the results.", "structure": {"cell": {"a": 4.805, "b": 7.388, "c": 8.253}, "sites": [["La", "4e", 0, 0.25, 0.0338], ["Ag", "8h", 0, 0.0414, 0.6653]], "relaxed_in": "r²SCAN", "starting_structure": "a calculated one from the Materials Project", "slab": {"atoms": 24, "thickness_A": 16.5, "surface_cell": {"a": 4.81, "b": 7.39, "gamma": 90.0}}}, "values": {"surface_energy_J_per_m2": 1.16, "work_function_eV": 2.65, "tensile_surface_stress_averaged_over_directions_N_per_m": 0.5, "outer_atoms_move_out_from_slab_middle_A": {"La": -0.45}}, "ground_state": {"method": "r²SCAN", "program": "dft", "energy_above_hull_meV_per_atom": 0, "magnetic_order": "none"}, "notes_on_the_results": {"notes": ["Another cut of this face gives 1.01 J/m².", "The remaining notes are on the crystal's structure and ground state.", "Learned potentials relaxed some other structures of this formula and put them higher, and DFT didn't calculate them, so one may still be lower."]}, "run_times": {"this_property": ["The learned potential PET-OMat, first guess at the structure, which DFT may not use (6 atoms): 10 s on 4 vCPUs (AMD EPYC).", "The learned potential PET-OMat, screening and relaxations of candidate slabs, 3 runs (at most 112 atoms): from 29 s (1 face) to 97 s (12 faces) on 16 vCPUs, summing to 2.6 min.", "r²SCAN relaxation in a fixed cell, 5 runs (cell with vacuum): from 25 s (18 atoms, 64 k-points, 4 steps) to 46 s (24 atoms, 40 k-points, 5 steps) on 16 vCPUs (AMD EPYC), summing to 2.9 min.", "r²SCAN single point, 7 runs: from 14 s (6 atoms, 12×12×12 k-mesh) to 56 s (24 atoms, 96 k-points, cell with vacuum) on 16 vCPUs (AMD EPYC), summing to 3.8 min.", "r²SCAN single point (6 atoms, 1,296 k-points): 52 s on 4 vCPUs (AMD EPYC).", "Together these used 2.5 vCPU-hours.", "These runs were for 5 cuts of its faces together."]}}